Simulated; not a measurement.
{"material": "amorphous SiO₂/largely crystalline HfO₂ with an oxide layer of 75% Yb and 25% Mg", "family": "dipole layers between amorphous silica and largely crystalline hafnia", "design": {"dopant": "Mg", "codopant": "Yb", "share": 75}, "added_cations_1e14_per_cm2": {"Mg": 1.81, "Yb": 5.44}, "method": "Learned potentials made this structure. NEP89 quenched the two films, and PET-MAD relaxed them, and then, with every mass set to 25 u, melted the middle of the stack at 5000 K, held it at 3200 K for 4.5 ps, cooled it to 1400 K in 9 ps and then to 100 K, and relaxed it. r²SCAN in VASP at 420 eV (PAW, Γ point, dipole correction) then relaxed it for up to 12 steps, towards 0.12 eV/Å. Atoms tagged 0 stayed where the potentials put them, and those tagged 2 moved as one body. A threshold shift is the vacuum step of a blank, which is the same stack with a layer of HfO₂, less this stack's. The learned potential is poor for open 4f shells, so it melted Lu in place of Yb, and only the DFT relaxation tells the two apart. There Yb is trivalent, with its 4f electrons held in the core, so their levels are left out of the gap. Our DFT code has no PAW file of Eu, Gd or Yb with 4f in the core, so VASP calculated these cells. The undoped ones are our DFT code's.", "check_against_measurements": "This method missed its check: for six elements, differences between mean shifts were 0.32 V off, where 0.25 was allowed and predicting no change gives 0.44. That supports a large change's direction, and not its size. The other quantities are unchecked. No measured shift was compared for Yb.", "limits": "There is no silicon channel, gate metal or fixed charge, and the layer was put at the interface by hand. The potentials have no explicit long-range electrostatics. PET-MAD's energies favour large dipoles more than r²SCAN's do, so it probably exaggerates differences between layers. The slab's free faces can set its gap. The melt's height is fixed by an assumed volume for each oxide, which the added thickness mostly repeats.", "note": "This is one small glass. Its step scatters from glass to glass by 0.6 to 1.2 V, depending on the layer, so only the mean of many is a prediction. A state's shares are of its weight inside VASP's PAW spheres, and another division would give other shares.", "zero_of_the_shifts": "The blank only adds HfO₂ to HfO₂, which should shift nothing, yet its vacuum step lies 0.26 ± 0.05 V from that of the stack with no layer, for an unknown cause. So the zero of these shifts is unsure by about that much, and those from the blank were mostly more negative than the measured ones.", "threshold_shift_of_all_cells_V": {"mean": -0.277, "standard_error": 0.067, "cells": 126, "mean_from_the_stack_with_no_layer": -0.003}, "r2SCAN": {"vacuum_step_hafnia_less_silica_eV": -0.29, "slab_gap_eV": 3.847, "highest_filled_state_shares": {"O": 0.89, "Si": 0.0, "Hf": 0.02, "Yb": 0.08, "Mg": 0.0}, "lowest_empty_state_shares": {"O": 0.41, "Si": 0.19, "Hf": 0.2, "Yb": 0.18, "Mg": 0.02}, "threshold_shift_V": -1.235, "largest_force_left_eV_per_angstrom": 1.311, "dopants": {"Mg": {"effective_coordination_number": 3.73, "oxygen_bond_angstrom": 1.972, "share_of_its_oxygens_on_Si": 0.62, "share_of_its_oxygens_on_Hf": 0.5}, "Yb": {"effective_coordination_number": 5.26, "oxygen_bond_angstrom": 2.199, "share_of_its_oxygens_on_Si": 0.48, "share_of_its_oxygens_on_Hf": 0.8}}, "Si_O_Si_bridges": 39, "oxygens_on_one_Si": 17, "O_O_bonds": 0}, "structure_from_the_learned_potentials": {"cell_angstrom": [10.5, 10.5, 29.0], "elements": "O Si Si O O O Si O O O O Si O Si Si O Si Si O O O Si Si O O O O O O O O O Si O O O Si Si O O O Si O O O O Si O Si O Si O O O O Si O O Si Si O O Si Si O O Si O Si O O O Hf O O Hf O O Hf O O O Hf Hf Hf O O Hf O O Hf O O Hf O O O Hf O O O O O O Hf Hf O O O O O O O O O O O Hf Hf O O O O O O Hf Hf O O Hf O O Hf Hf Hf O O O O Hf O Hf Hf Hf O Yb Mg O O Yb Mg Yb Yb O O O O O Yb O O Yb O", "tags": "1101111001111010111110111011011110010100000000110000011001111100100100001221221122211221221112221111111221112112122212211121221222112222211112211111111111111111111", "positions_angstrom": [[1.688, 2.506, 9.644], [2.04, 8.252, 9.615], [0.545, 3.571, 9.097], [3.218, 3.369, 11.644], [10.487, 4.479, 10.331], [7.81, 2.571, 12.196], [1.965, 5.76, 16.138], [4.433, 6.752, 5.51], [5.133, 9.379, 6.006], [7.84, 9.355, 10.415], [4.828, 5.48, 9.781], [9.703, 5.708, 11.085], [5.347, 3.556, 16.215], [8.955, 9.348, 7.146], [5.912, 9.644, 15.97], [5.259, 4.156, 5.566], [0.646, 8.136, 12.414], [6.755, 9.301, 11.649], [9.956, 9.208, 12.754], [3.369, 9.112, 9.879], [0.047, 6.634, 12.115], [8.358, 6.497, 8.4], [3.811, 9.915, 11.196], [5.381, 6.568, 14.582], [0.453, 5.726, 15.556], [4.256, 7.725, 7.947], [8.992, 6.56, 9.886], [6.576, 7.826, 12.185], [6.817, 6.023, 8.324], [4.532, 9.339, 15.194], [8.543, 5.115, 12.053], [9.044, 0.755, 13.936], [5.74, 0.945, 9.558], [9.848, 2.943, 8.122], [9.446, 10.3, 8.36], [3.987, 9.145, 12.54], [4.066, 5.213, 5.944], [3.042, 2.234, 10.583], [5.896, 3.523, 7.976], [5.955, 1.586, 6.051], [10.474, 4.151, 5.833], [6.244, 3.152, 6.43], [1.408, 8.662, 8.183], [2.59, 8.597, 5.943], [10.284, 9.016, 6.221], [8.441, 7.936, 7.72], [7.37, 4.024, 11.854], [9.58, 0.669, 11.029], [6.064, 0.06, 6.664], [7.864, 3.404, 6.244], [1.165, 8.214, 6.65], [2.559, 4.74, 5.496], [1.379, 4.453, 7.999], [7.35, 1.22, 9.579], [2.946, 0.753, 11.247], [1.242, 4.994, 6.448], [0.971, 6.608, 6.479], [2.508, 6.674, 9.527], [9.995, 0.37, 12.623], [8.632, 0.16, 9.814], [5.444, 10.233, 10.735], [6.893, 4.156, 10.305], [9.262, 3.897, 6.908], [3.867, 6.323, 8.737], [6.811, 10.322, 12.856], [5.434, 0.229, 8.164], [4.122, 8.143, 6.349], [1.126, 8.544, 10.896], [6.134, 4.733, 9.037], [9.126, 5.378, 7.55], [7.634, 10.082, 6.507], [3.843, 5.244, 7.543], [3.644, 2.707, 17.056], [5.434, 7.755, 21.687], [5.432, 10.478, 21.494], [10.482, 2.307, 17.941], [8.933, 7.754, 21.686], [7.185, 5.268, 23.448], [3.731, 7.561, 13.783], [6.503, 3.773, 18.772], [8.936, 10.478, 21.494], [0.182, 2.828, 23.498], [8.933, 3.976, 23.075], [9.245, 4.836, 16.096], [6.954, 2.5, 17.35], [3.682, 5.269, 23.449], [8.931, 2.504, 21.686], [6.179, 4.811, 14.861], [3.682, 8.077, 23.501], [7.183, 2.827, 23.504], [8.658, 10.381, 19.36], [0.383, 3.795, 19.26], [7.9, 5.829, 14.915], [8.934, 9.225, 23.077], [0.184, 8.077, 23.5], [0.184, 0.019, 23.451], [8.827, 3.691, 17.895], [1.946, 5.106, 19.421], [3.373, 6.234, 12.548], [1.951, 6.18, 17.743], [7.281, 6.25, 19.809], [2.223, 9.436, 17.583], [0.173, 6.295, 19.876], [0.182, 5.269, 23.449], [1.934, 3.975, 23.075], [5.334, 5.206, 19.322], [7.061, 9.159, 19.613], [6.72, 0.6, 15.832], [7.183, 0.018, 23.451], [3.779, 9.247, 19.539], [4.575, 2.044, 9.819], [8.935, 5.228, 21.491], [5.429, 6.511, 17.839], [1.934, 10.477, 21.494], [5.434, 5.229, 21.492], [5.434, 2.504, 21.688], [7.701, 3.312, 15.486], [5.434, 3.975, 23.076], [7.183, 6.64, 21.975], [2.613, 4.25, 15.991], [3.721, 1.223, 19.924], [1.974, 1.784, 17.987], [1.934, 2.503, 21.686], [0.129, 0.793, 19.609], [3.683, 2.828, 23.501], [3.683, 1.388, 21.977], [9.061, 5.189, 19.339], [7.184, 8.076, 23.502], [1.932, 5.228, 21.492], [1.933, 9.224, 23.076], [3.608, 4.048, 18.742], [3.593, 6.416, 19.863], [0.182, 6.639, 21.974], [5.434, 9.225, 23.077], [0.182, 1.389, 21.976], [1.933, 7.755, 21.684], [3.683, 0.019, 23.452], [7.16, 1.211, 19.784], [2.867, 7.06, 15.666], [2.194, 0.117, 19.266], [0.505, 0.389, 15.784], [7.182, 1.389, 21.977], [3.683, 6.64, 21.974], [5.399, 10.49, 19.344], [8.854, 6.181, 17.59], [7.292, 7.721, 18.009], [4.314, 4.867, 11.74], [7.212, 8.649, 15.641], [6.059, 4.371, 12.849], [7.171, 1.559, 13.863], [7.088, 7.477, 14.038], [1.266, 2.168, 14.712], [3.633, 7.762, 17.996], [1.683, 8.324, 13.652], [9.017, 9.116, 17.846], [5.567, 9.282, 17.542], [10.49, 3.123, 16.097], [8.713, 1.18, 17.615], [9.006, 10.216, 15.993], [0.859, 1.123, 12.963], [5.189, 1.482, 17.817], [2.335, 9.852, 15.553], [3.069, 1.442, 15.518]]}, "structure_after_r2SCAN": {"cell_angstrom": [10.5, 10.5, 29.0], "elements": "O Si Si O O O Si O O O O Si O Si Si O Si Si O O O Si Si O O O O O O O O O Si O O O Si Si O O O Si O O O O Si O Si O Si O O O O Si O O Si Si O O Si Si O O Si O Si O O O Hf O O Hf O O Hf O O O Hf Hf Hf O O Hf O O Hf O O Hf O O O Hf O O O O O O Hf Hf O O O O O O O O O O O Hf Hf O O O O O O Hf Hf O O Hf O O Hf Hf Hf O O O O Hf O Hf Hf Hf O Yb Mg O O Yb Mg Yb Yb O O O O O Yb O O Yb O", "tags": "1101111001111010111110111011011110010100000000110000011001111100100100001221221122211221221112221111111221112112122212211121221222112222211112211111111111111111111", "positions_angstrom": [[1.715, 2.538, 9.649], [2.003, 8.182, 9.59], [0.545, 3.571, 9.097], [3.128, 3.242, 11.732], [10.448, 4.402, 10.365], [8.012, 2.496, 12.008], [2.042, 5.348, 15.553], [4.433, 6.752, 5.51], [5.133, 9.379, 6.006], [7.845, 9.312, 10.243], [4.825, 5.452, 9.777], [9.657, 5.655, 11.068], [5.475, 2.897, 15.749], [8.955, 9.348, 7.146], [5.969, 9.206, 15.475], [5.259, 4.156, 5.566], [0.632, 8.029, 12.345], [6.747, 9.178, 11.445], [9.934, 9.08, 12.758], [3.348, 9.012, 9.849], [0.038, 6.528, 12.096], [8.358, 6.497, 8.4], [3.827, 9.859, 11.1], [5.407, 6.223, 14.04], [0.579, 5.285, 14.854], [4.256, 7.725, 7.947], [9.015, 6.546, 9.872], [6.49, 7.657, 11.77], [6.817, 6.023, 8.324], [4.476, 9.008, 14.904], [8.443, 5.157, 12.039], [9.055, 0.72, 13.723], [5.759, 0.967, 9.548], [9.848, 2.943, 8.122], [9.446, 10.3, 8.36], [3.982, 9.12, 12.442], [4.066, 5.213, 5.944], [3.028, 2.172, 10.567], [5.896, 3.523, 7.976], [5.955, 1.586, 6.051], [10.474, 4.151, 5.833], [6.244, 3.152, 6.43], [1.408, 8.662, 8.183], [2.59, 8.597, 5.943], [10.284, 9.016, 6.221], [8.441, 7.936, 7.72], [7.399, 3.904, 11.779], [9.679, 0.557, 10.972], [6.064, 0.06, 6.664], [7.864, 3.404, 6.244], [1.165, 8.214, 6.65], [2.559, 4.74, 5.496], [1.379, 4.453, 7.999], [7.367, 1.223, 9.571], [2.944, 0.689, 11.121], [1.242, 4.994, 6.448], [0.971, 6.608, 6.479], [2.454, 6.619, 9.442], [10.083, 0.256, 12.563], [8.653, 0.152, 9.785], [5.435, 10.216, 10.646], [6.981, 4.105, 10.214], [9.262, 3.897, 6.908], [3.867, 6.323, 8.737], [6.895, 10.132, 12.68], [5.434, 0.229, 8.164], [4.122, 8.143, 6.349], [1.029, 8.468, 10.82], [6.134, 4.733, 9.037], [9.126, 5.378, 7.55], [7.634, 10.082, 6.507], [3.843, 5.244, 7.543], [3.812, 2.159, 16.594], [5.552, 7.221, 21.027], [5.551, 9.944, 20.833], [10.632, 1.651, 17.069], [9.052, 7.22, 21.025], [7.304, 4.734, 22.788], [3.782, 7.335, 13.476], [6.673, 3.264, 18.294], [9.054, 9.944, 20.834], [0.301, 2.294, 22.838], [9.052, 3.442, 22.415], [9.389, 4.294, 15.552], [7.087, 1.932, 16.93], [3.801, 4.735, 22.788], [9.05, 1.97, 21.025], [6.182, 4.653, 14.914], [3.801, 7.543, 22.84], [7.301, 2.293, 22.844], [8.799, 9.86, 18.734], [0.597, 3.287, 18.484], [7.946, 5.497, 14.649], [9.053, 8.691, 22.417], [0.302, 7.543, 22.84], [0.303, -0.515, 22.791], [9.002, 3.077, 17.286], [2.04, 4.573, 18.782], [3.188, 6.151, 12.155], [2.01, 5.695, 17.152], [7.355, 5.729, 19.136], [2.352, 8.99, 16.932], [0.3, 5.732, 19.261], [0.301, 4.735, 22.788], [2.052, 3.441, 22.415], [5.479, 4.703, 18.702], [7.225, 8.613, 19.039], [6.773, 0.164, 15.385], [7.302, -0.516, 22.791], [3.857, 8.699, 18.905], [4.597, 2.089, 9.873], [9.054, 4.694, 20.831], [5.656, 5.791, 16.958], [2.053, 9.944, 20.834], [5.552, 4.695, 20.832], [5.552, 1.97, 21.028], [7.784, 3.004, 15.124], [5.552, 3.441, 22.415], [7.301, 6.106, 21.315], [2.867, 3.942, 15.296], [3.835, 0.672, 19.3], [2.137, 1.228, 17.388], [2.052, 1.969, 21.026], [0.247, 0.246, 18.976], [3.802, 2.294, 22.841], [3.802, 0.854, 21.316], [9.229, 4.519, 18.732], [7.302, 7.543, 22.842], [2.051, 4.695, 20.832], [2.052, 8.691, 22.416], [3.756, 3.56, 18.125], [3.796, 5.916, 19.162], [0.301, 6.105, 21.314], [5.553, 8.691, 22.417], [0.3, 0.855, 21.315], [2.052, 7.221, 21.024], [3.802, -0.515, 22.792], [7.262, 0.685, 19.127], [2.995, 6.617, 15.168], [2.29, -0.405, 18.645], [0.378, -0.081, 15.768], [7.301, 0.855, 21.317], [3.801, 6.106, 21.314], [5.51, 9.888, 18.773], [9.081, 5.591, 17.07], [7.53, 7.194, 17.402], [4.353, 4.756, 11.817], [7.219, 8.23, 14.991], [6.055, 4.068, 12.722], [7.133, 1.506, 13.595], [7.161, 6.964, 13.487], [1.859, 2.551, 13.889], [3.688, 7.34, 17.274], [1.742, 8.238, 13.49], [9.125, 8.558, 17.243], [5.738, 8.659, 17.022], [10.792, 2.717, 15.376], [8.76, 0.635, 17.034], [8.97, 9.66, 15.399], [1.016, 0.837, 12.96], [5.268, 0.905, 17.302], [2.193, 9.788, 14.959], [3.103, 1.255, 14.93]]}, "run_times": ["melt and quench of 2 cells with the learned potential PET-MAD, 64 runs (163 atoms): 2,110 to 5,695 s each on 4 vCPUs (AMD EPYC, Intel Xeon).", "r²SCAN relaxation in VASP, 128 runs (163 atoms): 940 to 15,876 s each on 16 vCPUs (AMD EPYC, Intel Xeon).", "HSE06 single point in VASP, 4 runs (163 atoms): 1,570 to 2,206 s each on 16 vCPUs (AMD EPYC)."]}